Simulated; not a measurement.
{"formula": "Sn2Se3S", "space_group": "P-1", "property": "Seebeck coefficient against doping and temperature", "of": {"carriers": "holes"}, "method": {"name": "Boltzmann equation at a constant relaxation time, on r²SCAN's bands with spin–orbit coupling and without rVV10", "program": "The DFT code and BoltzTraP2 26.3.1", "known_error": "In our tests on 18 doped crystals with gaps under 1 eV in r²SCAN, it missed 76 measured coefficients by 24 μV/K in the median, and nine in ten by under 100."}, "notes": ["BoltzTraP2 interpolated the bands from 612 k-points that symmetry leaves distinct, and misses further points near the edges by about 3 meV.", "Each mass is that of one parabolic band with as many holes and the same conductivity or Seebeck coefficient. Those are of the holes alone, and count the undoped crystal's own among them.", "The values without an axis are for grains of all orientations side by side. In so low a symmetry the axes are the conductivity's principal ones, which are found anew at each doping and temperature.", "While one sign of carrier conducts, the coefficient depends on how the relaxation time changes with energy, and not on its length. The second set of values has scattering in proportion to the density of states, which in doped crystals missed measurements by more, nearly always falling short, and sometimes had the wrong sign.", "Doping only moves the Fermi level in the static crystal's bands, which is crude at 10²¹ per cm³. Phonon drag and polarons are left out, and whether the crystal can be so doped or so heated isn't calculated."], "caution": "Some of these results are doubtful; see the notes after them.", "values": {"net_doping_per_cm3": [1e+18, 1e+19, 1e+20, 1e+21], "seebeck_coefficient_microvolt_per_K": {"300 K": [679, 482, 296, 127], "600 K": [570, 563, 368, 172], "900 K": [-253, 191, 396, 206]}, "seebeck_coefficient_with_scattering_by_density_of_states_microvolt_per_K": {"300 K": [532, 336, 159, 78], "600 K": [-197, 462, 292, 132], "900 K": [-432, -384, 279, 171]}, "seebeck_coefficient_by_axis_microvolt_per_K": {"best conducting": {"300 K": [674, 477, 291, 121], "600 K": [594, 555, 359, 161], "900 K": [-264, 186, 385, 192]}, "second": {"300 K": [641, 445, 269, 137], "600 K": [593, 577, 382, 186], "900 K": [-321, 251, 411, 219]}, "third": {"300 K": [748, 549, 342, 124], "600 K": [510, 558, 363, 171], "900 K": [-141, 133, 393, 210]}}, "conductivity_over_relaxation_time_1e18_per_ohm_m_s": {"300 K": [0.023, 0.23, 2.3, 21], "600 K": [0.021, 0.18, 1.8, 16], "900 K": [0.29, 0.25, 1.5, 14]}, "conductivity_over_relaxation_time_by_axis_1e18_per_ohm_m_s": {"best conducting": {"300 K": [0.03, 0.3, 2.9, 26], "600 K": [0.025, 0.22, 2.2, 20], "900 K": [0.33, 0.28, 1.7, 16]}, "second": {"300 K": [0.025, 0.24, 2.2, 20], "600 K": [0.021, 0.18, 1.8, 17], "900 K": [0.31, 0.24, 1.5, 15]}, "third": {"300 K": [0.015, 0.15, 1.6, 15], "600 K": [0.018, 0.14, 1.4, 13], "900 K": [0.22, 0.22, 1.2, 11]}}, "undoped_seebeck_coefficient_microvolt_per_K": {"600 K": -382, "900 K": -292}, "undoped_seebeck_coefficient_with_scattering_by_density_of_states_microvolt_per_K": {"600 K": -615, "900 K": -426}, "undoped_seebeck_coefficient_by_axis_microvolt_per_K": {"best conducting": {"600 K": -392, "900 K": -302}, "second": {"600 K": -454, "900 K": -349}, "third": {"600 K": -268, "900 K": -193}}, "undoped_conductivity_over_relaxation_time_1e18_per_ohm_m_s": {"600 K": 0.017, "900 K": 0.31}, "undoped_conductivity_over_relaxation_time_by_axis_1e18_per_ohm_m_s": {"best conducting": {"600 K": 0.02, "900 K": 0.36}, "second": {"600 K": 0.018, "900 K": 0.34}, "third": {"600 K": 0.013, "900 K": 0.23}}, "undoped_carriers_of_each_sign_per_cm3": {"600 K": 1.9e+17, "900 K": 3.7e+18}, "fermi_level_below_the_valence_band_top_eV": {"300 K": [-0.12, -0.06, 0.0, 0.08], "600 K": [-0.32, -0.2, -0.08, 0.05], "900 K": [-0.44, -0.36, -0.19, 0.01]}, "conductivity_mass_in_electron_masses": {"300 K": [1.2, 1.2, 1.2, 1.4], "600 K": [1.6, 1.6, 1.6, 1.7], "900 K": [1.9, 1.9, 1.9, 2.1]}, "seebeck_mass_in_electron_masses": {"300 K": [4.2, 4.2, 4.6, 4.8], "600 K": [4.1, 4.1, 4.0, 3.8], "900 K": [3.6, 3.6, 3.6, 3.4]}, "highest_power_factor_over_relaxation_time_1e10_W_per_m_K2_s": {"300 K": 35, "600 K": 49, "900 K": 58}, "doping_at_that_power_factor_per_cm3": {"300 K": 7e+20, "600 K": 9e+20, "900 K": 1e+21}, "seebeck_coefficient_at_that_power_factor_microvolt_per_K": {"300 K": 159, "600 K": 185, "900 K": 206}, "gap_of_these_bands_eV": 0.7}, "structure": {"cell": {"a": 6.661, "b": 7.566, "c": 7.566, "alpha": 60.01, "beta": 73.25, "gamma": 89.72}, "sites": [["Sn", "2i", 0.0006, 0.0001, 0.2527], ["Sn", "2i", 0.001, 0.502, 0.7486], ["Se", "2i", 0.251, 0.8739, 0.9988], ["Se", "2i", 0.2525, 0.3744, 0.4983], ["Se", "2i", 0.2526, 0.3753, 0.9988], ["S", "2i", 0.2273, 0.8705, 0.5073]], "relaxed_in": "r²SCAN+rVV10", "starting_structure": "a calculated one from the Open Quantum Materials Database"}, "ground_state": {"method": "r²SCAN+rVV10", "program": "dft", "energy_above_hull_meV_per_atom": 10, "magnetic_order": "none"}, "notes_on_the_results": {"notes": ["The undoped crystal's own electrons and holes change the coefficient by 10 μV/K or more up to 10¹⁸ per cm³ at 600 K and up to 10¹⁹ at 900 K, and the second set's often at heavier doping and lower temperature too. Those values, of which some even have their sign reversed, hang on the gap, and on giving electrons and holes the same relaxation time. r²SCAN usually makes a gap too narrow. HSE06 gives these bands a gap of 1.06 eV.", "The bands have a gap of 0.70 eV, against a gap of 0.74 eV without spin–orbit coupling.", "Within 0.3 eV of their top, the valence bands have maxima at the zone-boundary point k = (0, 0, 0.5) (one valley), at the zone-boundary point k = (0.5, −0.5, 0) (one valley, 0.06 eV lower), at the zone-boundary point k = (0.5, 0.5, 0.5) (one valley, 0.06 eV lower), at a point near k = (0.03, 0.25, −0.35) (2 valleys, 0.12 eV lower) and further off at other points. Here k is in the reciprocal axes of the conventional cell. Valleys with a barrier of under 15 meV between them count as one.", "The undoped values hang on the gap, and the coefficient above all on the assumption that electrons and holes have the same relaxation time. At 300 K the gap is too wide for the sums to give them.", "The highest power factor is sought among the dopings of 10¹⁷ to 10²¹ per cm³ that give the coefficient the carriers' own sign, and leave the Fermi level within 0.5 eV of the gap. At 900 K it is still rising at one of those limits.", "The remaining notes are on the crystal's structure and ground state.", "At its size, the gap in r²SCAN+rVV10 is typically 20 to 40% too narrow, by our tests, and can be under half the real one."]}, "run_times": {"this_property": ["r²SCAN single point (12 atoms, 36 k-points): 12 s on 4 vCPUs (AMD EPYC).", "r²SCAN single point (12 atoms, 144 k-points): 14 s on 16 vCPUs (AMD EPYC).", "r²SCAN single point with band energies, 2 runs (12 atoms, 64 k-points): 13 s (bands at 67 k-points) and 22 s (bands at 246 k-points) on 16 vCPUs (AMD EPYC).", "r²SCAN+SOC single point with band energies, 5 runs (12 atoms, 64 k-points): from 47 s (bands at 134 k-points) to 2.3 min (bands at 153 k-points) on 16 vCPUs, summing to 8.5 min.", "BoltzTraP2, band interpolation and Boltzmann transport (12 atoms, 14 bands, 612 irreducible k-points): 9 s on 4 vCPUs (Intel Xeon).", "BoltzTraP2, band interpolation and search for valleys (12 atoms, 14 bands, 612 irreducible k-points): 6 s on 4 vCPUs (Intel Xeon).", "Together these used 2.5 vCPU-hours."]}}